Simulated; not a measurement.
{"formula": "K2BeF4", "space_group": "Pnma", "property": "relaxed structure and formation energy", "method": {"name": "r²SCAN", "program": "dft", "known_error": "On oxides and halides in our tests, it missed measured formation enthalpies by 0.07 eV per atom and volumes by 1% on average. Its competing phases and elements may have used one too. Put on one zero, their energies agreed within 0.13 meV per atom in nine of ten, but about one magnetic run in fifty ended in another state."}, "notes": ["The hull is built from a list of measured and predicted phases of these elements, in the same method. Most of those were relaxed by a learned potential and then loosely by DFT, which in a few left the potential's cell as it was.", "A label such as K1 counts that element's sites, in the structure's order.", "The formation energy is relative to bcc K, hcp Be and F₂ molecules.", "The gap of a halide in r²SCAN is typically 25 to 35% too narrow, by our tests."], "caution": "Some of these results are doubtful; see the notes after them.", "structure": {"cell": {"a": 7.286, "b": 5.614, "c": 9.802}, "sites": [["K", "4c", 0.0143, 0.25, 0.1906], ["K", "4c", 0.3424, 0.25, 0.9075], ["Be", "4c", 0.2656, 0.25, 0.5799], ["F", "4c", 0.1919, 0.25, 0.4307], ["F", "4c", 0.4772, 0.25, 0.5856], ["F", "8d", 0.1893, 0.0252, 0.6517]], "relaxed_in": "r²SCAN", "before_relaxation": {"source": "a measured one from the Crystallography Open Database", "space_group": "Pnma", "cell": {"a": 7.29, "b": 5.63, "c": 9.83}, "sites": [["K", "4c", 0.0115, 0.25, 0.2046], ["K", "4c", 0.3232, 0.25, 0.9182], ["Be", "4c", 0.2642, 0.25, 0.5845], ["F", "4c", 0.203, 0.25, 0.4421], ["F", "4c", 0.4685, 0.25, 0.5968], ["F", "8d", 0.2003, 0.041, 0.6516]]}}, "values": {"formation_energy_eV_per_atom": -3.322, "energy_above_hull_meV_per_atom": 0, "cohesive_energy_eV_per_atom": 4.61, "band_gap_eV": 8.12, "gap_is_direct": true, "least_direct_gap_eV": 8.12, "density_g_per_cm3": 2.7, "volume_Å3_per_atom": 14.32, "magnetic_order": "none", "dimensions_of_bonding": 3, "is_polar": false, "nearest_neighbours_Å": {"Be–F": 1.54, "K–F": 2.63}, "neighbours": {"K1": "9 F at 2.63 to 2.99 Å", "K2": "11 F at 2.66 to 3.30 Å and 2 Be at 3.09 and 3.26 Å", "Be": "4 F (1 at 1.54, 2 at 1.55 and 1 at 1.56 Å) [BeF₄ tetrahedron]", "F1": "1 Be at 1.56 Å and 5 K at 2.63 to 3.00 Å", "F2": "1 Be at 1.54 Å and 5 K at 2.66 to 3.30 Å", "F3": "1 Be at 1.55 Å and 5 K at 2.64 to 3.02 Å"}, "shortest_distances_of_other_pairs_Å": {"K–K": 3.66}, "lowest_mixture_of_other_formulas": [{"formula": "K3BeF5", "space_group": "I4/mcm", "share_of_atoms": 0.643, "formation_energy_eV_per_atom": -3.238, "structure_is_from": "the Materials Project"}, {"formula": "KBeF3", "space_group": "P2_12_12_1", "share_of_atoms": 0.357, "formation_energy_eV_per_atom": -3.383, "structure_is_from": "the Materials Project"}], "energy_above_that_mixture_meV_per_atom": -32}, "measured": ["Measured at an unlisted temperature: a = 7.290 Å, b = 5.630 Å and c = 9.830 Å (The Structure of Crystals 3, 95, 1951; COD 5910308). The relaxed volume is 0.6% smaller. In the measured cell, the relaxed fractional coordinates put every atom within 0.18 Å of its measured place. One Be atom's 4 nearest F in the measured crystal lie at a mean of 1.45 Å, and in the relaxed one the same atoms lie at a mean of 1.55 Å. One K atom's nearest Be in the measured crystal lies at 3.21 Å, and in the relaxed one those two lie 3.09 Å apart. Either the calculation or the measurement may be at fault, since published coordinates are often much less sure than the cell.", "Measured: volume 14.41 Å³/atom (diffraction)."], "notes_on_the_results": {"notes": ["DFT reaches this structure both by itself and after a learned potential has taken the relaxation's first steps. No distortion of lower symmetry was looked for, except any that an order of spins or orbitals brings, so the crystal may be unstable against one.", "Learned potentials relaxed some other structures of this formula and put them higher, and DFT didn't calculate them, so one may still be lower. The nearest is in space group P2_1/c, and is estimated to lie about 35 meV per atom higher.", "The relaxed crystal is itself among the listed phases, one from the Materials Project, and the Materials Project or the COD lists a sample in its space group.", "No moments survive from a start with parallel spins.", "The band gap is direct, at Γ."]}, "run_times": {"relaxation_and_ground_state": ["The learned potential PET-MAD, first guess at the structure, which DFT may not use (28 atoms): 12 s on 4 vCPUs (AMD EPYC).", "r²SCAN single point, 2 runs (28 atoms, 24 k-points, spin-polarised): 23 to 25 s each on 4 vCPUs (AMD EPYC).", "r²SCAN single point (28 atoms, 96 k-points): 9 s on 16 vCPUs (AMD EPYC).", "r²SCAN relaxation, 2 runs (28 atoms): 9 s (18 k-points, 5 steps) and 11 s (24 k-points, 4 steps) on 16 vCPUs (AMD EPYC).", "r²SCAN single point with band energies (28 atoms, 24 k-points, bands at 57 k-points): 12 s on 16 vCPUs (AMD EPYC).", "r²SCAN single point with band energies (28 atoms, 24 k-points, bands at 4 k-points): 15 s on 4 vCPUs (AMD EPYC).", "Together these used 16 vCPU-minutes."]}}